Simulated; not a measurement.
{"pair": "Ga–Br", "atomic_numbers": [31, 35], "series": ["Short-range repulsion between Ga and another atom", "Short-range repulsion between Br and another atom"], "about": "The energy of two neutral atoms as they're pushed together, over that of the separate atoms in the same method. It sets how an ion scatters and slows in plasma etching, sputtering and implantation. Each value is that of the lowest electronic state found with the nuclei at rest. A real collision can be too fast to stay in that state, and can eject electrons, and in a solid the neighbours change the last few eV.", "method": "All-electron calculations in PySCF, spin-unrestricted, with scalar relativity (spin-free X2C), Gaussian nuclei, density fitting and no spin–orbit coupling. The basis is Dyall's uncontracted all-electron triple-zeta one, to which we added even-tempered diffuse functions, and d and f functions in its gaps. It has no counterpoise correction. Of the functionals, r²SCAN is the main one, and only ωB97M-V has a term for dispersion.", "search": "At each distance r²SCAN searched the spins and the numbers of filled σ, π, δ and φ orbitals, in the like double-zeta basis, with real orbitals and the symmetry C2v. It moved one electron at a time, tried the neighbouring distances' configurations and orbitals, and tried opposite spins on the two atoms. The other methods ranked up to twelve of its configurations within 2 eV of its lowest, in that basis. Its own lowest few and each of theirs were then run in the triple-zeta basis, where each method gives its lowest. They all start from r²SCAN's orbitals, so they can miss a state that it puts higher or lacks, as where Hartree–Fock would part the two spins further, or slide into another of the same symmetry. No solution's stability was tested, so one may be a saddle point, and too high. For each free atom, up to eight within 2 eV were run in every method. A d-block atom was also run from every high-spin filling of its s and d orbitals, and of their hybrids. Under about 100 eV, Hartree–Fock then made a like search of its own for the pair, and gives the lower of its two results. MP2 and CCSD(T) weren't run on that search's states.", "correlated_methods": "CCSD(T) is unrestricted MP2 in the triple-zeta basis, plus the difference between CCSD(T) and MP2 in the double-zeta one, without its highest empty orbitals. For the pair it's the lowest over the configurations that are lowest in r²SCAN, ωB97M-V or MP2. A run with an amplitude over 0.6 has broken down, and isn't counted, for the pair or for an atom. CCSD(T) also needs the same Hartree–Fock determinant in both bases. So under 100 eV it isn't given where a jump in the difference between their MP2 correlation energies suggests otherwise, as at about 0.2% of points. MP2 and CCSD(T) correlate the outer 20 of the 66 electrons, and are given only at distances where a gap still lies between those and the rest. In MP2 tests of four heavy pairs that freeze shallow shells, that raised the repulsion by up to 4% at 20 to 110 eV, and by up to 16% at a few eV.", "formulas": "ZBL, Kr–C and Molière aren't calculations of this pair. They're the general screened Coulomb formulas that simulators of sputtering and implantation use, with the last two on Firsov's screening length, as in SDTrimSP's manual (Mutzke et al., report IPP 2019-02).", "numerical_checks": "A sample of 89 pairs was searched again, about twice as widely. Atoms with open d shells are the hardest to search, and there is one such atom in 39 of those pairs, and two in 14. Of the sample's 1845 distances, the second search was over 0.05 eV lower at 5 (at worst by 0.08 eV, for Mg–La at 2.2 Å, or 4% of its energy of 2.11 eV), and the first at 4 (at worst by 0.12 eV, for Br–Zr at 2 Å, or 7.1% of its energy of -1.67 eV). At 24 test geometries of 12 pairs, a much finer grid, exact integrals on the same density, and dropping fewer nearly dependent functions each moved r²SCAN's repulsion by at most 0.004 eV, and at most 0.7%.", "lab_check": "This sort of pair hasn't been checked against measurements, which we have only for pairs of noble gases. Pairs of noble gases missed our check against 26 curves of 14 pairs, which were fitted to the scattering of fast beams between 1954 and 1974, and mostly come from one review (Leonas, Sov. Phys. Usp. 15, 266 (1973)). At the middles of those curves, from 0.4 to 78 eV, r²SCAN's closest approach is off by a mean 5.4% (the mark was 5%, the signed mean is +3.7% and the worst 13%), CCSD(T)'s by 5.4% and the ZBL formula's by 9.7%. In its changes between pairs, of a mean 0.61 Å, r²SCAN is off by 21% (the mark was a third), with the right sign in 219 of the 222 over 0.1 Å.", "free_atoms_in_r²SCAN": {"Ga": {"spin": 1, "highest_filled_level_eV": -3.18}, "Br": {"spin": 1, "highest_filled_level_eV": -7.75}}, "energies_eV": [{"distance_Å": 0.25, "r²SCAN": 10987.3, "LDA": 10964.8, "PBE0": 10981.4, "ωB97M-V": 10987.3, "Hartree–Fock": 10992.6, "ZBL": 11164.1, "Kr–C": 10974.5, "Molière": 11003.7}, {"distance_Å": 0.3, "r²SCAN": 7163.3, "LDA": 7146.1, "PBE0": 7158.8, "ωB97M-V": 7163.8, "Hartree–Fock": 7167.5, "ZBL": 7224.3, "Kr–C": 7148.7, "Molière": 7429.3}, {"distance_Å": 0.35, "r²SCAN": 4748.1, "LDA": 4735.4, "PBE0": 4745.1, "ωB97M-V": 4749.1, "Hartree–Fock": 4750.1, "MP2": 4752.1, "CCSD(T)": 4751.8, "ZBL": 4880.7, "Kr–C": 4849.8, "Molière": 5248.9}, {"distance_Å": 0.4, "r²SCAN": 3301.3, "LDA": 3291.0, "PBE0": 3299.4, "ωB97M-V": 3302.7, "Hartree–Fock": 3304.5, "MP2": 3305.9, "CCSD(T)": 3305.6, "ZBL": 3410.2, "Kr–C": 3394.0, "Molière": 3828.5}, {"distance_Å": 0.45, "r²SCAN": 2369.8, "LDA": 2359.7, "PBE0": 2369.2, "ωB97M-V": 2372.1, "Hartree–Fock": 2379.7, "MP2": 2375.8, "CCSD(T)": 2376.7, "ZBL": 2448.1, "Kr–C": 2435.2, "Molière": 2857.2}, {"distance_Å": 0.5, "r²SCAN": 1724.2, "LDA": 1715.4, "PBE0": 1723.0, "ωB97M-V": 1725.7, "Hartree–Fock": 1729.5, "MP2": 1729.6, "CCSD(T)": 1729.5, "ZBL": 1796.7, "Kr–C": 1783.9, "Molière": 2168.8}, {"distance_Å": 0.6, "r²SCAN": 973.3, "LDA": 967.6, "PBE0": 972.7, "ωB97M-V": 974.8, "Hartree–Fock": 976.4, "MP2": 977.8, "CCSD(T)": 977.4, "ZBL": 1019.3, "Kr–C": 1006.3, "Molière": 1295.1}, {"distance_Å": 0.7, "r²SCAN": 554.5, "LDA": 549.9, "PBE0": 554.5, "ωB97M-V": 555.6, "Hartree–Fock": 557.8, "MP2": 556.7, "CCSD(T)": 556.9, "ZBL": 609.3, "Kr–C": 597.9, "Molière": 799.1}, {"distance_Å": 0.8, "r²SCAN": 314.1, "LDA": 310.8, "PBE0": 314.2, "ωB97M-V": 315.0, "Hartree–Fock": 316.2, "MP2": 314.8, "CCSD(T)": 315.1, "ZBL": 378.6, "Kr–C": 369.4, "Molière": 504.2}, {"distance_Å": 0.9, "r²SCAN": 186.7, "LDA": 184.1, "PBE0": 187.0, "ωB97M-V": 187.6, "Hartree–Fock": 188.8, "MP2": 187.0, "CCSD(T)": 187.3, "ZBL": 242.5, "Kr–C": 235.0, "Molière": 323.4}, {"distance_Å": 1.0, "r²SCAN": 115.7, "LDA": 113.5, "PBE0": 116.1, "ωB97M-V": 116.5, "Hartree–Fock": 118.0, "MP2": 115.8, "CCSD(T)": 116.2, "ZBL": 159.2, "Kr–C": 152.9, "Molière": 210.1}, {"distance_Å": 1.1, "r²SCAN": 73.52, "LDA": 71.58, "PBE0": 73.88, "ωB97M-V": 74.18, "Hartree–Fock": 75.99, "MP2": 73.56, "CCSD(T)": 74.07, "ZBL": 106.7, "Kr–C": 101.2, "Molière": 137.8}, {"distance_Å": 1.2, "r²SCAN": 46.97, "LDA": 45.22, "PBE0": 47.3, "ωB97M-V": 47.53, "Hartree–Fock": 49.52, "MP2": 47.0, "CCSD(T)": 47.54, "ZBL": 72.9, "Kr–C": 67.83, "Molière": 91.21}, {"distance_Å": 1.3, "r²SCAN": 29.57, "LDA": 27.99, "PBE0": 29.87, "ωB97M-V": 30.04, "Hartree–Fock": 32.07, "MP2": 29.59, "CCSD(T)": 30.12, "ZBL": 50.64, "Kr–C": 45.96, "Molière": 60.77}, {"distance_Å": 1.4, "r²SCAN": 17.93, "LDA": 16.52, "PBE0": 18.2, "ωB97M-V": 18.32, "Hartree–Fock": 20.28, "MP2": 17.94, "CCSD(T)": 18.43, "ZBL": 35.73, "Kr–C": 31.39, "Molière": 40.74}, {"distance_Å": 1.5, "r²SCAN": 10.1, "LDA": 8.858, "PBE0": 10.34, "ωB97M-V": 10.43, "Hartree–Fock": 12.25, "MP2": 10.11, "CCSD(T)": 10.54, "ZBL": 25.57, "Kr–C": 21.59, "Molière": 27.45}, {"distance_Å": 1.6, "r²SCAN": 4.839, "LDA": 3.748, "PBE0": 5.061, "ωB97M-V": 5.127, "Hartree–Fock": 6.794, "MP2": 4.851, "CCSD(T)": 5.222, "ZBL": 18.53, "Kr–C": 14.93, "Molière": 18.57}, {"distance_Å": 1.8, "r²SCAN": -0.977, "LDA": -1.848, "PBE0": -0.799, "ωB97M-V": -0.755, "Hartree–Fock": 0.655, "MP2": -0.959, "CCSD(T)": -0.686, "ZBL": 10.09, "Kr–C": 7.234, "Molière": 8.603}, {"distance_Å": 2.0, "r²SCAN": -3.421, "LDA": -4.155, "PBE0": -3.278, "ωB97M-V": -3.233, "Hartree–Fock": -1.988, "MP2": -3.387, "CCSD(T)": -3.18, "ZBL": 5.708, "Kr–C": 3.555, "Molière": 4.034}], "closest_approach": {"about": "The turning point of a head-on collision with that energy in the centre-of-mass frame, by interpolating each method's energies.", "values": [{"energy_eV": 1, "distance_Å": {"r²SCAN": 1.711, "LDA": 1.677, "PBE0": 1.718, "ωB97M-V": 1.72, "Hartree–Fock": 1.783, "MP2": 1.712, "CCSD(T)": 1.723, "ZBL": 2.682, "Kr–C": 2.364, "Molière": 2.375}, "formulas'_errors_in_%_of_r²SCAN's_distance": {"ZBL": 56.7, "Kr–C": 38.2, "Molière": 38.8}, "of_the_methods_but_Hartree–Fock": {"spread_in_%_of_r²SCAN's_distance": 2.7, "against_ZBL": "all stop the atoms closer together"}}, {"energy_eV": 3, "distance_Å": {"r²SCAN": 1.647, "LDA": 1.619, "PBE0": 1.653, "ωB97M-V": 1.655, "Hartree–Fock": 1.703, "MP2": 1.648, "CCSD(T)": 1.657, "ZBL": 2.24, "Kr–C": 2.048, "Molière": 2.079}, "formulas'_errors_in_%_of_r²SCAN's_distance": {"ZBL": 36.0, "Kr–C": 24.3, "Molière": 26.2}, "of_the_methods_but_Hartree–Fock": {"spread_in_%_of_r²SCAN's_distance": 2.3, "against_ZBL": "all stop the atoms closer together"}}, {"energy_eV": 10, "distance_Å": {"r²SCAN": 1.502, "LDA": 1.482, "PBE0": 1.505, "ωB97M-V": 1.507, "Hartree–Fock": 1.537, "MP2": 1.502, "CCSD(T)": 1.509, "ZBL": 1.803, "Kr–C": 1.71, "Molière": 1.761}, "formulas'_errors_in_%_of_r²SCAN's_distance": {"ZBL": 20.1, "Kr–C": 13.9, "Molière": 17.3}, "of_the_methods_but_Hartree–Fock": {"spread_in_%_of_r²SCAN's_distance": 1.7, "against_ZBL": "all stop the atoms closer together"}}, {"energy_eV": 30, "distance_Å": {"r²SCAN": 1.297, "LDA": 1.286, "PBE0": 1.299, "ωB97M-V": 1.3, "Hartree–Fock": 1.315, "MP2": 1.297, "CCSD(T)": 1.301, "ZBL": 1.452, "Kr–C": 1.412, "Molière": 1.477}, "formulas'_errors_in_%_of_r²SCAN's_distance": {"ZBL": 11.9, "Kr–C": 8.9, "Molière": 13.9}, "of_the_methods_but_Hartree–Fock": {"spread_in_%_of_r²SCAN's_distance": 1.1, "against_ZBL": "all stop the atoms closer together"}}, {"energy_eV": 100, "distance_Å": {"r²SCAN": 1.032, "LDA": 1.027, "PBE0": 1.033, "ωB97M-V": 1.033, "Hartree–Fock": 1.037, "MP2": 1.032, "CCSD(T)": 1.033, "ZBL": 1.117, "Kr–C": 1.103, "Molière": 1.178}, "formulas'_errors_in_%_of_r²SCAN's_distance": {"ZBL": 8.2, "Kr–C": 6.9, "Molière": 14.1}, "of_the_methods_but_Hartree–Fock": {"spread_in_%_of_r²SCAN's_distance": 0.6, "against_ZBL": "all stop the atoms closer together"}}, {"energy_eV": 300, "distance_Å": {"r²SCAN": 0.808, "LDA": 0.807, "PBE0": 0.809, "ωB97M-V": 0.809, "Hartree–Fock": 0.81, "MP2": 0.809, "CCSD(T)": 0.809, "ZBL": 0.851, "Kr–C": 0.845, "Molière": 0.917}, "formulas'_errors_in_%_of_r²SCAN's_distance": {"ZBL": 5.3, "Kr–C": 4.6, "Molière": 13.4}, "of_the_methods_but_Hartree–Fock": {"spread_in_%_of_r²SCAN's_distance": 0.3, "against_ZBL": "all stop the atoms closer together"}}, {"energy_eV": 1000, "distance_Å": {"r²SCAN": 0.595, "LDA": 0.594, "PBE0": 0.595, "ωB97M-V": 0.595, "Hartree–Fock": 0.596, "MP2": 0.596, "CCSD(T)": 0.596, "ZBL": 0.604, "Kr–C": 0.601, "Molière": 0.653}, "formulas'_errors_in_%_of_r²SCAN's_distance": {"ZBL": 1.4, "Kr–C": 1.0, "Molière": 9.7}, "of_the_methods_but_Hartree–Fock": {"spread_in_%_of_r²SCAN's_distance": 0.3, "against_ZBL": "all stop the atoms closer together"}}, {"energy_eV": 3000, "distance_Å": {"r²SCAN": 0.4141, "LDA": 0.4135, "PBE0": 0.414, "ωB97M-V": 0.4141, "Hartree–Fock": 0.4143, "MP2": 0.4143, "CCSD(T)": 0.4143, "ZBL": 0.4189, "Kr–C": 0.4182, "Molière": 0.4414}, "formulas'_errors_in_%_of_r²SCAN's_distance": {"ZBL": 1.2, "Kr–C": 1.0, "Molière": 6.6}, "of_the_methods_but_Hartree–Fock": {"spread_in_%_of_r²SCAN's_distance": 0.2, "against_ZBL": "all stop the atoms closer together"}}]}, "momentum_transfer_cross_section": {"about": "The classical scattering integral of 1 − cos θ over the impact area, at that energy in the centre-of-mass frame, by our own quadrature. A calculated curve counts only where it's positive, so the pair's attraction is left out. The nuclear stopping is the energy that the moving atom loses to one at rest, integrated over the impact area, and so is that area times half its loss in a head-on collision. It's for the elements' mean masses, and leaves out electronic stopping.", "values": [{"energy_eV": 100, "area_Å²": {"r²SCAN": 3.92, "LDA": 3.88, "PBE0": 3.93, "ωB97M-V": 3.93, "Hartree–Fock": 3.98, "MP2": 3.92, "CCSD(T)": 3.93, "ZBL": 4.59, "Kr–C": 4.46, "Molière": 5.01}, "formulas'_errors_in_%_of_r²SCAN's_area": {"ZBL": 17.2, "Kr–C": 13.7, "Molière": 27.8}, "nuclear_stopping": {"Ga on Br": {"energy_in_the_laboratory_eV": 187, "eV_Å²": {"r²SCAN": 365.0, "ZBL": 428.0}}, "Br on Ga": {"energy_in_the_laboratory_eV": 215, "eV_Å²": {"r²SCAN": 419.0, "ZBL": 491.0}}}}, {"energy_eV": 300, "area_Å²": {"r²SCAN": 2.43, "LDA": 2.42, "PBE0": 2.43, "ωB97M-V": 2.44, "Hartree–Fock": 2.44, "MP2": 2.43, "CCSD(T)": 2.44, "ZBL": 2.74, "Kr–C": 2.7, "Molière": 3.15}, "formulas'_errors_in_%_of_r²SCAN's_area": {"ZBL": 12.8, "Kr–C": 11.1, "Molière": 29.4}, "nuclear_stopping": {"Ga on Br": {"energy_in_the_laboratory_eV": 562, "eV_Å²": {"r²SCAN": 680.0, "ZBL": 767.0}}, "Br on Ga": {"energy_in_the_laboratory_eV": 644, "eV_Å²": {"r²SCAN": 780.0, "ZBL": 879.0}}}}, {"energy_eV": 1000, "area_Å²": {"r²SCAN": 1.37, "LDA": 1.36, "PBE0": 1.37, "ωB97M-V": 1.37, "Hartree–Fock": 1.37, "MP2": 1.37, "CCSD(T)": 1.37, "ZBL": 1.44, "Kr–C": 1.42, "Molière": 1.69}, "formulas'_errors_in_%_of_r²SCAN's_area": {"ZBL": 4.9, "Kr–C": 4.0, "Molière": 23.4}, "nuclear_stopping": {"Ga on Br": {"energy_in_the_laboratory_eV": 1873, "eV_Å²": {"r²SCAN": 1280.0, "ZBL": 1340.0}}, "Br on Ga": {"energy_in_the_laboratory_eV": 2146, "eV_Å²": {"r²SCAN": 1460.0, "ZBL": 1530.0}}}}, {"energy_eV": 3000, "area_Å²": {"r²SCAN": 0.708, "LDA": 0.706, "PBE0": 0.708, "ωB97M-V": 0.709, "Hartree–Fock": 0.71, "MP2": 0.71, "CCSD(T)": 0.71, "ZBL": 0.724, "Kr–C": 0.721, "Molière": 0.831}, "formulas'_errors_in_%_of_r²SCAN's_area": {"ZBL": 2.2, "Kr–C": 1.7, "Molière": 17.3}, "nuclear_stopping": {"Ga on Br": {"energy_in_the_laboratory_eV": 5618, "eV_Å²": {"r²SCAN": 1980.0, "ZBL": 2020.0}}, "Br on Ga": {"energy_in_the_laboratory_eV": 6438, "eV_Å²": {"r²SCAN": 2270.0, "ZBL": 2320.0}}}}]}, "electronic_states": {"about": "In r²SCAN. The screening is the energy as a share of the bare nuclei's repulsion. The spin is the excess of electrons with one spin over those with the other, or 2S. Where S² is well over S(S + 1), the determinant mixes several spin states, and its spin needn't be the true ground state's. Other methods' spins are given where their lowest configuration's differs. A dipole is positive if the second atom's end is. The next configuration's energy is over the lowest's, and is given only where one that was run lies within 1 eV. It has to differ in its numbers of σ, π, δ or φ electrons, or of doubly filled orbitals.", "values": [{"distance_Å": 0.25, "screening": 0.176, "electrons": "26 σ, 28 π, 12 δ", "spin": 0, "S²": 0.0, "highest_filled_level_eV": -2.49, "dipole_D": 4.66, "starts_tried": 10}, {"distance_Å": 0.3, "screening": 0.138, "electrons": "28 σ, 26 π, 12 δ", "spin": 2, "S²": 2.0, "highest_filled_level_eV": -2.84, "dipole_D": 3.73, "starts_tried": 12}, {"distance_Å": 0.35, "screening": 0.106, "electrons": "28 σ, 26 π, 12 δ", "spin": 2, "S²": 2.01, "highest_filled_level_eV": -3.72, "dipole_D": 3.51, "starts_tried": 14}, {"distance_Å": 0.4, "screening": 0.0845, "electrons": "28 σ, 26 π, 12 δ", "spin": 2, "S²": 2.01, "highest_filled_level_eV": -5.5, "dipole_D": 2.88, "starts_tried": 17}, {"distance_Å": 0.45, "screening": 0.0683, "electrons": "28 σ, 28 π, 10 δ", "spin": 2, "S²": 2.0, "highest_filled_level_eV": -4.02, "dipole_D": 2.38, "next_configuration_eV": 0.47, "starts_tried": 20}, {"distance_Å": 0.5, "screening": 0.0552, "electrons": "28 σ, 28 π, 10 δ", "spin": 2, "S²": 2.0, "highest_filled_level_eV": -3.35, "dipole_D": 1.41, "next_configuration_eV": 0.68, "starts_tried": 22}, {"distance_Å": 0.6, "screening": 0.0374, "electrons": "28 σ, 29 π, 9 δ", "spin": 2, "S²": 2.05, "highest_filled_level_eV": -2.68, "dipole_D": 1.84, "next_configuration_eV": 0.2, "starts_tried": 25}, {"distance_Å": 0.7, "screening": 0.0248, "electrons": "30 σ, 28 π, 8 δ", "spin": 0, "S²": 0.0, "highest_filled_level_eV": -2.66, "dipole_D": 1.11, "next_configuration_eV": 0.75, "starts_tried": 16}, {"distance_Å": 0.8, "screening": 0.0161, "electrons": "30 σ, 28 π, 8 δ", "spin": 0, "S²": 0.0, "highest_filled_level_eV": -2.91, "dipole_D": 1.55, "starts_tried": 10}, {"distance_Å": 0.9, "screening": 0.0108, "electrons": "30 σ, 28 π, 8 δ", "spin": 0, "S²": 0.0, "highest_filled_level_eV": -3.27, "dipole_D": 2.09, "starts_tried": 8}, {"distance_Å": 1.0, "screening": 0.00741, "electrons": "30 σ, 28 π, 8 δ", "spin": 0, "S²": 0.0, "highest_filled_level_eV": -3.63, "dipole_D": 2.47, "starts_tried": 8}, {"distance_Å": 1.1, "screening": 0.00518, "electrons": "30 σ, 28 π, 8 δ", "spin": 0, "S²": 0.0, "highest_filled_level_eV": -3.93, "dipole_D": 2.71, "starts_tried": 7}, {"distance_Å": 1.2, "screening": 0.00361, "electrons": "30 σ, 28 π, 8 δ", "spin": 0, "S²": 0.0, "highest_filled_level_eV": -4.19, "dipole_D": 2.84, "starts_tried": 7}, {"distance_Å": 1.3, "screening": 0.00246, "electrons": "30 σ, 28 π, 8 δ", "spin": 0, "S²": 0.0, "highest_filled_level_eV": -4.42, "dipole_D": 2.85, "starts_tried": 7}, {"distance_Å": 1.4, "screening": 0.00161, "electrons": "30 σ, 28 π, 8 δ", "spin": 0, "S²": 0.0, "highest_filled_level_eV": -4.64, "dipole_D": 2.74, "starts_tried": 7}, {"distance_Å": 1.5, "screening": 0.000969, "electrons": "30 σ, 28 π, 8 δ", "spin": 0, "S²": 0.0, "highest_filled_level_eV": -4.86, "dipole_D": 2.52, "starts_tried": 7}, {"distance_Å": 1.6, "screening": 0.000496, "electrons": "30 σ, 28 π, 8 δ", "spin": 0, "S²": 0.0, "highest_filled_level_eV": -5.08, "dipole_D": 2.19, "starts_tried": 7}, {"distance_Å": 1.8, "screening": -0.000113, "electrons": "30 σ, 28 π, 8 δ", "spin": 0, "S²": 0.0, "highest_filled_level_eV": -5.56, "dipole_D": 1.26, "starts_tried": 6}, {"distance_Å": 2.0, "screening": -0.000438, "electrons": "30 σ, 28 π, 8 δ", "spin": 0, "S²": 0.0, "highest_filled_level_eV": -6.04, "dipole_D": 0.05, "starts_tried": 5}]}, "convergence_with_the_basis": [{"distance_Å": 0.4, "r²SCAN_eV": {"double_zeta": 3349.0, "triple_zeta": 3301.3, "quadruple_zeta": 3297.2}, "triple_over_quadruple_in_%": 0.1}, {"distance_Å": 0.8, "r²SCAN_eV": {"double_zeta": 316.0, "triple_zeta": 314.1, "quadruple_zeta": 313.6}, "triple_over_quadruple_in_%": 0.2}, {"distance_Å": 1.3, "r²SCAN_eV": {"double_zeta": 29.7, "triple_zeta": 29.57, "quadruple_zeta": 29.45}, "triple_over_quadruple_in_%": 0.4}, {"distance_Å": 1.6, "r²SCAN_eV": {"double_zeta": 4.885, "triple_zeta": 4.839, "quadruple_zeta": 4.81}, "triple_over_quadruple_in_%": 0.6}], "against_VASP": {"about": "How close VASP's PAW files can come. These are other runs than those above: r²SCAN without spin and with Fermi smearing of 0.3 eV, for the pair and its atoms, so that both codes treat spin and occupations alike. The values are free energies. VASP had its PBE-made files, a cubic box of 11 Å and the stated cutoff. Its error is against PySCF with all electrons, and includes those of its frozen cores, its overlapping spheres, its cutoff and its box, and that of PySCF's basis. The box's reached 3.5% in tests with Cs, at 3 eV. VASP's error is given as a percentage only where the all-electron repulsion is over 3 eV. A null is a run that didn't converge or finish, as VASP's may not where its spheres overlap far.", "values": [{"distance_Å": 0.9, "all_electrons_eV": 187.2, "VASP_eV": {"Ga and Br at 400 eV": 138.5, "Ga_d and Br at 400 eV": 179.4, "Ga_sv_GW and Br_GW at 900 eV": 147.7}, "error_in_%": {"Ga and Br at 400 eV": -26.0, "Ga_d and Br at 400 eV": -4.2, "Ga_sv_GW and Br_GW at 900 eV": -21.1}}, {"distance_Å": 1.0, "all_electrons_eV": 116.2, "VASP_eV": {"Ga and Br at 400 eV": 104.1, "Ga_d and Br at 400 eV": 117.8, "Ga_sv_GW and Br_GW at 900 eV": 91.65}, "error_in_%": {"Ga and Br at 400 eV": -10.5, "Ga_d and Br at 400 eV": 1.3, "Ga_sv_GW and Br_GW at 900 eV": -21.2}}, {"distance_Å": 1.1, "all_electrons_eV": 74.06, "VASP_eV": {"Ga and Br at 400 eV": 75.93, "Ga_d and Br at 400 eV": 77.17, "Ga_sv_GW and Br_GW at 900 eV": 60.39}, "error_in_%": {"Ga and Br at 400 eV": 2.5, "Ga_d and Br at 400 eV": 4.2, "Ga_sv_GW and Br_GW at 900 eV": -18.5}}, {"distance_Å": 1.2, "all_electrons_eV": 47.51, "VASP_eV": {"Ga and Br at 400 eV": 53.37, "Ga_d and Br at 400 eV": 50.01, "Ga_sv_GW and Br_GW at 900 eV": 41.34}, "error_in_%": {"Ga and Br at 400 eV": 12.3, "Ga_d and Br at 400 eV": 5.2, "Ga_sv_GW and Br_GW at 900 eV": -13.0}}, {"distance_Å": 1.3, "all_electrons_eV": 30.11, "VASP_eV": {"Ga and Br at 400 eV": 35.83, "Ga_d and Br at 400 eV": 31.71, "Ga_sv_GW and Br_GW at 900 eV": 28.16}, "error_in_%": {"Ga and Br at 400 eV": 19.0, "Ga_d and Br at 400 eV": 5.3, "Ga_sv_GW and Br_GW at 900 eV": -6.5}}, {"distance_Å": 1.4, "all_electrons_eV": 18.48, "VASP_eV": {"Ga and Br at 400 eV": 22.73, "Ga_d and Br at 400 eV": 19.41, "Ga_sv_GW and Br_GW at 900 eV": 18.27}, "error_in_%": {"Ga and Br at 400 eV": 23.0, "Ga_d and Br at 400 eV": 5.1, "Ga_sv_GW and Br_GW at 900 eV": -1.1}}, {"distance_Å": 1.5, "all_electrons_eV": 10.65, "VASP_eV": {"Ga and Br at 400 eV": 13.36, "Ga_d and Br at 400 eV": 11.18, "Ga_sv_GW and Br_GW at 900 eV": 10.84}, "error_in_%": {"Ga and Br at 400 eV": 25.5, "Ga_d and Br at 400 eV": 5.0, "Ga_sv_GW and Br_GW at 900 eV": 1.8}}, {"distance_Å": 1.6, "all_electrons_eV": 5.39, "VASP_eV": {"Ga and Br at 400 eV": 6.946, "Ga_d and Br at 400 eV": 5.68, "Ga_sv_GW and Br_GW at 900 eV": 5.516}, "error_in_%": {"Ga and Br at 400 eV": 28.9, "Ga_d and Br at 400 eV": 5.4, "Ga_sv_GW and Br_GW at 900 eV": 2.3}}, {"distance_Å": 1.8, "all_electrons_eV": -0.426, "VASP_eV": {"Ga and Br at 400 eV": -0.005, "Ga_d and Br at 400 eV": -0.355, "Ga_sv_GW and Br_GW at 900 eV": -0.435}}, {"distance_Å": 2.0, "all_electrons_eV": -2.869, "VASP_eV": {"Ga and Br at 400 eV": -2.777, "Ga_d and Br at 400 eV": -2.847, "Ga_sv_GW and Br_GW at 900 eV": -2.881}}, {"distance_Å": 2.2, "all_electrons_eV": -3.741, "VASP_eV": {"Ga and Br at 400 eV": -3.738, "Ga_d and Br at 400 eV": -3.733, "Ga_sv_GW and Br_GW at 900 eV": -3.749}}]}, "run_times": ["a free atom's levels in PySCF, in r²SCAN and then Hartree–Fock, to choose its frozen core, 2 runs (1 atoms): 3 to 5 s each on 16 vCPUs (AMD EPYC).", "all-electron runs of a free atom in PySCF: a search of its configurations in r²SCAN, and then LDA, PBE0, ωB97M-V, Hartree–Fock, MP2 and CCSD(T), 2 runs (1 atoms): 23 to 47 s each on 16 vCPUs (AMD EPYC).", "all-electron runs of the pair at each distance in PySCF: a search of its configurations in r²SCAN, and then LDA, PBE0, ωB97M-V, Hartree–Fock, MP2 and CCSD(T) (2 atoms): 1,429 s on 32 vCPUs (Intel Xeon).", "a search of the pair's configurations, in all-electron Hartree–Fock in PySCF (2 atoms): 257 s on 16 vCPUs (Intel Xeon).", "all-electron r²SCAN single points without spin in PySCF, of the pair and its atoms (2 atoms): 96 s on 16 vCPUs (AMD EPYC)."]}